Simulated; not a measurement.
{"formula": "Pb3Bi2Te2Se4", "space_group": "R-3m", "property": "band gap", "method": {"name": "HSE06, without phonons or spin–orbit coupling, but for the values that name the coupling", "program": "dft", "known_error": "In our tests on 56 compounds of Tl, Pb or Bi, HSE06 without spin–orbit coupling missed the measured gap by 0.5 eV on average, and was usually too wide."}, "notes": ["The change that spin–orbit coupling makes to the gap is from HSE06 made self-consistent with it.", "In our tests on 16 gaps under 4 eV, HSE06 with the coupling was 0.2 eV narrower than measured on average, and it can be 1 eV narrower in an ionic crystal.", "Coordinates of k are in the reciprocal axes of the conventional cell.", "The remaining notes are on the crystal's structure and ground state.", "The ground state's two gaps alone don't show whether spin–orbit coupling has inverted the bands."], "caution": "Some of these results are doubtful; see the notes after them.", "values": {"band_gap_eV": 0.74, "gap_type": "direct", "valence_top_at": "zone-boundary point k = (0, 0, 1.5)", "conduction_bottom_at": "zone-boundary point k = (0, 0, 1.5)", "least_direct_gap_eV": 0.74, "band_gap_with_spin_orbit_eV": 0.0}, "structure": {"cell": {"a": 4.323, "c": 62.818}, "sites": [["Pb", "3a", 0, 0, 0], ["Pb", "6c", 0, 0, 0.2765], ["Bi", "6c", 0, 0, 0.4478], ["Te", "6c", 0, 0, 0.1912], ["Se", "6c", 0, 0, 0.085], ["Se", "6c", 0, 0, 0.3617]], "relaxed_in": "r²SCAN+rVV10", "starting_structure": "a calculated one, made by putting other elements into a structure from the Materials Project or the Crystallography Open Database and relaxing it with the learned potential PET-OMat"}, "ground_state": {"method": "r²SCAN+rVV10", "program": "dft", "energy_above_hull_meV_per_atom": 0, "band_gap_eV": 0.58, "band_gap_with_spin_orbit_eV": 0.1, "magnetic_order": "none"}, "notes_on_the_results": {"notes": ["With the coupling, any gap is under 0.05 eV."]}, "run_times": {"this_property": ["HSE06 single point with band energies, 2 runs (11 atoms, bands at 7 k-points): 38 s (25 k-points) and 59 s (49 k-points) on 16 vCPUs (Intel Xeon).", "HSE06+SOC single point with band energies (11 atoms, 49 k-points, bands at 1 k-point): 6.8 min on 32 vCPUs (Intel Xeon).", "Together these used 4.0 vCPU-hours."]}}